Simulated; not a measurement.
{"material": "amorphous SiO₂/largely crystalline HfO₂ with an oxide layer of 50% Ga and 50% Nb", "family": "dipole layers between amorphous silica and largely crystalline hafnia", "design": {"dopant": "Ga", "codopant": "Nb", "share": 50}, "added_cations_1e14_per_cm2": {"Ga": 3.63, "Nb": 3.63}, "method": "Learned potentials made this structure. NEP89 quenched the two films, and PET-MAD relaxed them, and then, with every mass set to 25 u, melted the middle of the stack at 5000 K, held it at 3200 K for 4.5 ps, cooled it to 1400 K in 9 ps and then to 100 K, and relaxed it. r²SCAN at 500 eV (PAW, Γ point, dipole correction) then relaxed it for up to 12 steps, towards 0.12 eV/Å. Atoms tagged 0 stayed where the potentials put them, and those tagged 2 moved as one body. The undoped stacks' and crystalline oxides' values were calculated beforehand in the DFT code, with the same PAW files. A threshold shift is the vacuum step of a blank, which is the same stack with a layer of HfO₂, less this stack's.", "check_against_measurements": "This method missed its check: for six elements, differences between mean shifts were 0.32 V off, where 0.25 was allowed and predicting no change gives 0.44. That supports a large change's direction, and not its size. The other quantities are unchecked. No measured shift was compared for Ga. No measured shift was compared for Nb.", "limits": "There is no silicon channel, gate metal or fixed charge, and the layer was put at the interface by hand. The potentials have no explicit long-range electrostatics. PET-MAD's energies favour large dipoles more than r²SCAN's do, so it probably exaggerates differences between layers. The slab's free faces can set its gap. The melt's height is fixed by an assumed volume for each oxide, which the added thickness mostly repeats.", "note": "This is one small glass. Its step scatters from glass to glass by 0.6 to 1.2 V, depending on the layer, so only the mean of many is a prediction. A state's shares are as the DFT code divides it among the atoms, and another division would give other shares.", "zero_of_the_shifts": "The blank only adds HfO₂ to HfO₂, which should shift nothing, yet its vacuum step lies 0.26 ± 0.05 V from that of the stack with no layer, for an unknown cause. So the zero of these shifts is unsure by about that much, and those from the blank were mostly more negative than the measured ones. This layer's mean shift is negative from the blank and positive from the stack with no layer, so the calculation doesn't show which way it moves a threshold.", "threshold_shift_of_all_cells_V": {"mean": -0.053, "standard_error": 0.07, "cells": 127, "mean_from_the_stack_with_no_layer": 0.209}, "r2SCAN": {"vacuum_step_hafnia_less_silica_eV": -2.708, "slab_gap_eV": 3.309, "highest_filled_state_shares": {"O": 0.95, "Si": 0.02, "Hf": 0.01, "Nb": 0.01, "Ga": 0.01}, "lowest_empty_state_shares": {"O": 0.37, "Si": 0.0, "Hf": 0.11, "Nb": 0.5, "Ga": 0.02}, "threshold_shift_V": 1.064, "largest_force_left_eV_per_angstrom": 0.109, "dopants": {"Ga": {"effective_coordination_number": 4.25, "oxygen_bond_angstrom": 1.894, "share_of_its_oxygens_on_Si": 0.44, "share_of_its_oxygens_on_Hf": 0.62}, "Nb": {"effective_coordination_number": 4.2, "oxygen_bond_angstrom": 1.885, "share_of_its_oxygens_on_Si": 0.22, "share_of_its_oxygens_on_Hf": 0.67}}, "Si_O_Si_bridges": 42, "oxygens_on_one_Si": 12, "O_O_bonds": 0}, "structure_from_the_learned_potentials": {"cell_angstrom": [10.5, 10.5, 29.0], "elements": "O Si Si O O Si Si O O Si O O Si O O O O O Si O O O O O O O O O Si O O Si O O O Si Si O O O Si O O O Si O O Si O O Si Si Si O Si O O O O Si O O Si Si Si O Si Si O O O O O O Hf O Hf Hf O O O O Hf Hf O Hf O O O O O O Hf Hf O O Hf Hf O O Hf O O Hf Hf O O O O Hf Hf O O Hf O O Hf O O O O O Hf O O Hf O Hf O Hf O O O O Hf O O O Hf O O O O Hf O O O O Nb O Ga O O O Nb Nb O O O Ga Ga Ga Nb O O O O O", "tags": "011101000001011010001111010101010000000011110111101000111001010111011001112211222121221112221211221122122221111211211122121212111222221211221121111111111111111111111111", "positions_angstrom": [[0.079, 10.281, 7.569], [9.75, 2.788, 10.188], [2.77, 7.359, 11.19], [0.664, 3.507, 9.683], [1.404, 2.57, 7.365], [6.954, 3.593, 8.919], [5.028, 10.358, 6.933], [2.867, 2.865, 5.255], [10.083, 4.404, 7.588], [9.795, 4.608, 5.977], [2.537, 8.238, 8.337], [8.433, 3.373, 9.493], [1.362, 2.436, 5.743], [1.61, 6.794, 10.134], [3.876, 8.341, 10.485], [9.0, 10.304, 5.409], [8.316, 6.912, 10.363], [5.268, 10.115, 8.512], [1.043, 3.939, 8.165], [8.203, 4.44, 5.626], [8.679, 9.339, 9.451], [6.609, 6.125, 16.021], [4.062, 4.342, 16.447], [0.792, 9.191, 9.899], [4.459, 1.349, 6.629], [9.784, 8.673, 11.844], [0.972, 0.906, 5.353], [6.135, 7.881, 9.425], [0.024, 10.211, 5.931], [4.678, 3.687, 11.831], [4.045, 9.175, 6.4], [4.53, 5.135, 11.16], [6.815, 3.069, 7.409], [0.403, 8.743, 5.41], [2.076, 5.134, 7.77], [9.358, 0.05, 8.621], [3.682, 5.298, 7.992], [0.218, 3.483, 5.216], [10.279, 6.094, 5.527], [7.656, 1.917, 5.29], [6.794, 6.467, 9.954], [1.003, 0.228, 12.11], [6.779, 5.24, 8.889], [3.273, 1.653, 11.828], [0.621, 7.326, 6.15], [4.018, 5.213, 9.581], [9.562, 3.218, 11.739], [5.152, 9.128, 9.831], [7.267, 8.83, 11.745], [2.228, 7.192, 5.939], [0.757, 9.248, 11.549], [4.264, 2.882, 6.101], [7.805, 0.562, 6.155], [8.265, 0.832, 7.7], [10.0, 3.283, 13.32], [5.858, 2.694, 9.653], [1.913, 8.309, 12.189], [6.435, 10.212, 6.15], [4.238, 3.925, 7.358], [2.677, 4.38, 15.479], [4.31, 6.599, 7.238], [3.453, 6.106, 11.919], [3.308, 7.849, 6.948], [1.938, 1.384, 12.715], [1.144, 7.871, 9.0], [9.81, 1.196, 9.751], [7.058, 3.302, 5.838], [8.543, 8.456, 10.827], [5.959, 5.923, 11.226], [5.545, 3.432, 5.221], [0.199, 7.421, 7.734], [0.978, 2.583, 13.196], [10.22, 7.152, 19.991], [3.236, 4.006, 14.05], [4.258, 3.746, 22.258], [0.376, 3.749, 23.732], [0.397, 9.05, 19.643], [4.454, 2.474, 13.669], [5.673, 5.501, 21.775], [3.143, 5.496, 21.97], [2.817, 0.244, 23.78], [4.178, 2.037, 18.336], [6.921, 1.995, 23.358], [3.567, 7.317, 18.107], [8.395, 5.496, 21.97], [6.922, 8.994, 23.358], [1.76, 3.517, 19.503], [4.526, 0.26, 20.195], [10.125, 4.677, 14.141], [8.067, 7.244, 23.782], [5.626, 3.749, 23.73], [5.67, 1.999, 21.773], [3.425, 4.02, 18.46], [1.672, 8.993, 23.36], [4.647, 9.245, 18.173], [9.771, 3.743, 20.144], [1.672, 5.495, 23.361], [4.259, 7.246, 22.259], [0.261, 0.487, 15.465], [7.23, 3.279, 16.703], [1.672, 1.995, 23.358], [0.376, 0.248, 23.732], [7.659, 0.047, 13.935], [9.509, 3.746, 22.258], [9.508, 7.247, 22.258], [0.375, 7.25, 23.734], [0.421, 2.0, 21.775], [6.022, 3.478, 14.462], [9.655, 0.23, 20.116], [4.971, 9.422, 15.906], [6.278, 5.526, 19.684], [3.144, 8.995, 21.97], [1.432, 1.202, 17.913], [0.429, 5.267, 19.432], [8.067, 0.244, 23.781], [2.256, 5.798, 18.602], [7.28, 1.842, 15.004], [4.564, 3.806, 20.151], [2.817, 7.242, 23.783], [3.144, 1.997, 21.969], [7.016, 3.515, 19.476], [8.394, 8.996, 21.97], [5.846, 9.007, 19.73], [2.818, 3.745, 23.784], [4.534, 7.41, 20.108], [9.508, 0.246, 22.257], [6.941, 0.321, 19.251], [5.679, 2.033, 19.695], [7.031, 7.532, 19.197], [4.257, 0.246, 22.257], [5.625, 0.25, 23.731], [0.423, 5.5, 21.776], [8.394, 1.997, 21.968], [5.625, 7.249, 23.734], [3.074, 0.138, 18.626], [0.422, 8.999, 21.774], [1.701, 0.249, 20.121], [3.161, 10.412, 16.518], [6.922, 5.495, 23.36], [5.672, 8.999, 21.775], [7.846, 5.529, 18.353], [4.009, 7.703, 16.267], [8.068, 3.745, 23.783], [0.481, 1.93, 19.645], [7.857, 0.667, 16.559], [8.916, 2.438, 14.145], [5.206, 9.038, 13.931], [9.518, 9.186, 18.086], [7.72, 7.114, 17.077], [2.097, 8.681, 18.62], [10.445, 5.381, 15.807], [4.888, 5.598, 18.332], [1.896, 3.119, 16.203], [1.76, 5.665, 15.746], [8.55, 0.282, 18.152], [1.758, 1.171, 15.93], [9.327, 6.843, 16.223], [5.948, 1.507, 12.577], [2.762, 1.143, 14.15], [5.926, 4.45, 15.994], [5.023, 1.832, 10.95], [8.45, 3.739, 18.074], [6.328, 10.043, 12.854], [10.16, 4.641, 17.612], [6.798, 8.733, 16.682], [5.389, 10.343, 10.918], [9.357, 2.017, 18.284], [5.331, 0.988, 15.106]]}, "structure_after_r2SCAN": {"cell_angstrom": [10.5, 10.5, 29.0], "elements": "O Si Si O O Si Si O O Si O O Si O O O O O Si O O O O O O O O O Si O O Si O O O Si Si O O O Si O O O Si O O Si O O Si Si Si O Si O O O O Si O O Si Si Si O Si Si O O O O O O Hf O Hf Hf O O O O Hf Hf O Hf O O O O O O Hf Hf O O Hf Hf O O Hf O O Hf Hf O O O O Hf Hf O O Hf O O Hf O O O O O Hf O O Hf O Hf O Hf O O O O Hf O O O Hf O O O O Hf O O O O Nb O Ga O O O Nb Nb O O O Ga Ga Ga Nb O O O O O", "tags": "011101000001011010001111010101010000000011110111101000111001010111011001112211222121221112221211221122122221111211211122121212111222221211221121111111111111111111111111", "positions_angstrom": [[0.079, 10.281, 7.569], [9.758, 2.784, 10.179], [2.773, 7.342, 11.182], [0.67, 3.504, 9.685], [1.404, 2.57, 7.365], [6.965, 3.594, 8.913], [5.028, 10.358, 6.933], [2.867, 2.865, 5.255], [10.083, 4.404, 7.588], [9.795, 4.608, 5.977], [2.537, 8.238, 8.337], [8.441, 3.373, 9.49], [1.362, 2.436, 5.743], [1.614, 6.781, 10.126], [3.876, 8.337, 10.486], [9.0, 10.304, 5.409], [8.318, 6.898, 10.368], [5.268, 10.115, 8.512], [1.043, 3.939, 8.165], [8.203, 4.44, 5.626], [8.691, 9.332, 9.457], [6.639, 6.149, 15.873], [4.093, 4.364, 16.495], [0.81, 9.18, 9.911], [4.459, 1.349, 6.629], [9.796, 8.65, 11.848], [0.972, 0.906, 5.353], [6.137, 7.875, 9.438], [0.024, 10.211, 5.931], [4.665, 3.669, 11.805], [4.045, 9.175, 6.4], [4.531, 5.131, 11.149], [6.815, 3.069, 7.409], [0.403, 8.743, 5.41], [2.076, 5.134, 7.77], [9.358, 0.05, 8.621], [3.682, 5.298, 7.992], [0.218, 3.483, 5.216], [10.279, 6.094, 5.527], [7.656, 1.917, 5.29], [6.799, 6.457, 9.95], [1.02, 0.194, 12.154], [6.786, 5.24, 8.878], [3.317, 1.595, 11.841], [0.621, 7.326, 6.15], [4.023, 5.213, 9.579], [9.562, 3.21, 11.736], [5.15, 9.124, 9.822], [7.299, 8.824, 11.758], [2.228, 7.192, 5.939], [0.773, 9.221, 11.557], [4.264, 2.882, 6.101], [7.805, 0.562, 6.155], [8.265, 0.832, 7.7], [10.075, 3.312, 13.286], [5.871, 2.696, 9.651], [1.919, 8.276, 12.201], [6.435, 10.212, 6.15], [4.238, 3.925, 7.358], [2.737, 4.452, 15.458], [4.31, 6.599, 7.238], [3.46, 6.095, 11.918], [3.308, 7.849, 6.948], [1.971, 1.361, 12.709], [1.148, 7.862, 8.996], [9.813, 1.188, 9.76], [7.058, 3.302, 5.838], [8.561, 8.438, 10.822], [5.969, 5.898, 11.222], [5.545, 3.432, 5.221], [0.199, 7.421, 7.734], [1.044, 2.607, 13.108], [10.519, 7.393, 20.046], [3.391, 4.078, 14.069], [4.663, 3.984, 22.284], [0.781, 3.986, 23.759], [0.714, 9.294, 19.679], [4.502, 2.489, 13.666], [6.078, 5.739, 21.802], [3.549, 5.734, 21.996], [3.223, 0.482, 23.807], [4.529, 2.272, 18.403], [7.326, 2.233, 23.385], [3.828, 7.539, 18.164], [8.8, 5.734, 21.997], [7.327, 9.232, 23.385], [2.056, 3.796, 19.578], [4.89, 0.477, 20.217], [10.227, 4.717, 14.086], [8.472, 7.482, 23.809], [6.032, 3.987, 23.757], [6.076, 2.236, 21.799], [3.716, 4.238, 18.559], [2.078, 9.231, 23.386], [4.953, 9.458, 18.173], [10.106, 3.97, 20.184], [2.077, 5.732, 23.387], [4.664, 7.484, 22.286], [0.264, 0.57, 15.913], [7.367, 3.385, 16.707], [2.077, 2.233, 23.385], [0.782, 0.486, 23.758], [7.654, 0.086, 13.946], [9.914, 3.984, 22.285], [9.914, 7.485, 22.285], [0.781, 7.488, 23.761], [0.827, 2.237, 21.801], [6.103, 3.481, 14.448], [9.993, 0.496, 20.135], [5.05, 9.563, 15.84], [6.519, 5.802, 19.64], [3.55, 9.233, 21.997], [1.817, 1.586, 17.98], [0.692, 5.509, 19.418], [8.473, 0.482, 23.808], [2.514, 6.035, 18.624], [7.376, 1.876, 14.994], [4.94, 4.068, 20.182], [3.222, 7.48, 23.809], [3.549, 2.235, 21.996], [7.354, 3.76, 19.49], [8.799, 9.234, 21.997], [6.19, 9.26, 19.712], [3.223, 3.983, 23.81], [4.956, 7.574, 20.138], [9.913, 0.484, 22.284], [7.318, 0.542, 19.263], [6.065, 2.251, 19.707], [7.278, 7.799, 18.987], [4.662, 0.484, 22.284], [6.031, 0.488, 23.758], [0.828, 5.738, 21.802], [8.799, 2.235, 21.995], [6.031, 7.487, 23.76], [3.399, 0.398, 18.659], [0.828, 9.237, 21.801], [2.025, 0.508, 20.138], [3.305, 10.584, 16.591], [7.328, 5.732, 23.386], [6.078, 9.237, 21.802], [7.98, 5.726, 18.212], [4.055, 7.884, 16.309], [8.473, 3.982, 23.809], [0.78, 2.189, 19.666], [7.947, 0.746, 16.606], [9.029, 2.468, 14.179], [5.169, 9.129, 13.871], [9.899, 9.451, 18.106], [7.768, 7.207, 16.842], [2.423, 8.917, 18.73], [10.564, 5.51, 15.705], [5.133, 5.796, 18.272], [1.784, 3.205, 15.937], [1.874, 5.775, 15.702], [8.915, 0.528, 18.086], [1.838, 1.28, 15.994], [9.395, 6.943, 16.029], [5.989, 1.53, 12.556], [2.749, 1.142, 14.174], [5.995, 4.468, 15.968], [5.039, 1.842, 10.943], [8.652, 3.957, 17.995], [6.354, 10.063, 12.806], [10.36, 4.881, 17.619], [6.877, 8.803, 16.405], [5.402, 10.343, 10.916], [9.653, 2.272, 18.247], [5.371, 1.088, 15.123]]}, "run_times": ["melt and quench of 2 cells with the learned potential PET-MAD, 64 runs (168 atoms): 3,096 to 5,842 s each on 4 vCPUs (AMD EPYC, Intel Xeon).", "r²SCAN relaxation, 127 runs (168 atoms): 116 to 860 s each on 16 vCPUs (AMD EPYC, Intel Xeon).", "HSE06 single point, 4 runs (168 atoms): 423 to 811 s each on 16 vCPUs (AMD EPYC, Intel Xeon)."]}